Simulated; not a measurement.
{"formula": "HfCo4As2", "space_group": "P4_2/mnm", "property": "electric field gradients and quadrupole couplings", "method": {"name": "r²SCAN", "program": "dft", "known_error": "In our tests on 74 crystals, none a known magnet or with a U, 83 quadrupole couplings lay typically 10% from the measured ones, but small ones can be far off, and in four salts with nearly degenerate d orbitals Fe's Mössbauer splittings were mostly 1.6 to 3 times too large."}, "notes": ["The gradients are for atoms at rest. Vzz is the tensor's principal value of largest size. A coupling is the size of eQVzz/h, for the isotope's tabulated quadrupole moment Q (Stone, IAEA, INDC(NDS)-0833, 2021).", "Spin–orbit coupling is left out, which can move the gradients at and beside Hf. In our tests it moved some heavy elements' by next to nothing, and Bi's in Bi₂Se₃ by over half.", "The remaining notes are on the crystal's structure and ground state.", "r²SCAN puts the magnetic metals Cr, Fe and Co too low in energy beside many of their compounds, so one that has been made can seem unstable, most of all where that element is among its competing phases.", "r²SCAN can give a metal moments that are too large, or that the real one lacks, and can choose the wrong order."], "caution": "Some of these results are doubtful; see the notes after them.", "structure": {"cell": {"a": 7.002, "c": 3.754}, "sites": [["Hf", "2a", 0, 0, 0], ["Co", "8i", 0.15, 0.5897, 0], ["As", "4f", 0.286, 0.286, 0]], "relaxed_in": "r²SCAN", "starting_structure": "a calculated one, made by putting other elements into a structure from the Materials Project or the Crystallography Open Database and relaxing it with the learned potential PET-OMat"}, "values": {"sites": {"Hf": {"Vzz_1e21_V_per_m2": 6.56, "asymmetry": 0.69, "isotope": "177Hf", "quadrupole_coupling_size_MHz": 535, "highest_NQR_line_MHz": 109}, "Co": {"Vzz_1e21_V_per_m2": -2.6, "asymmetry": 0.83, "isotope": "59Co", "quadrupole_coupling_size_MHz": 26.5, "highest_NQR_line_MHz": 5.25}, "As": {"Vzz_1e21_V_per_m2": -2.59, "asymmetry": 0.69, "isotope": "75As", "quadrupole_coupling_size_MHz": 19.4, "highest_NQR_line_MHz": 10.5}}}, "ground_state": {"method": "r²SCAN", "program": "dft", "energy_above_hull_meV_per_atom": 73, "magnetic_order": "antiferromagnetic"}, "notes_on_the_results": {"notes": ["At As, a coarser mesh of k-points changes the gradient by 6%.", "By Löwdin's projections, As's p orbital along the axis of Vzz holds 1.33 electrons, and the two across it 1.31 each on average. These counts move charge from anions to cations, so they compare only between sites with like neighbours, and to about 0.03 electron. In our tests an imbalance of under 0.2 electron followed the gradient poorly.", "At Hf and Co, a coarser mesh of k-points may change the gradient by up to a quarter, or by 0.04 × 10²¹ V/m² where it is small.", "The gradients are those of the magnetic state, whose order, uneven filling of the orbitals or slight distortion can give a site a gradient or an asymmetry that the structure's symmetry forbids. Where it makes a site's atoms differ, the largest is given. Vzz runs from −2.59 to +2.16 at As, from +6.21 to +6.56 at Hf and from −2.60 to −0.91 at Co. An NQR line leaves out the hyperfine field of that order, which would split it.", "Where the asymmetry is near 1, Vzz's sign and axis say little.", "The remaining notes are on the crystal's structure and ground state.", "In its magnetic order, a distortion strains the crystal by up to 0.8% and shifts atoms by up to 0.02 Å, which is averaged out in the structure that is given."]}, "run_times": {"this_property": ["r²SCAN single point with electric field gradients, 2 runs (28 atoms, spin-polarised): 2.4 min (144 k-points) and 4.0 min (288 k-points) on 16 vCPUs (Intel Xeon).", "r²SCAN single point (28 atoms, 252 k-points, spin-polarised): 4.8 min on 16 vCPUs (Intel Xeon).", "Together these used 3.0 vCPU-hours."]}}